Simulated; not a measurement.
{"material": "amorphous SiO₂/largely crystalline HfO₂ with an oxide layer of 75% Sr and 25% Mo", "family": "dipole layers between amorphous silica and largely crystalline hafnia", "design": {"dopant": "Sr", "codopant": "Mo", "share": 25}, "added_cations_1e14_per_cm2": {"Mo": 1.81, "Sr": 5.44}, "method": "Learned potentials made this structure. NEP89 quenched the two films, and PET-MAD relaxed them, and then, with every mass set to 25 u, melted the middle of the stack at 5000 K, held it at 3200 K for 4.5 ps, cooled it to 1400 K in 9 ps and then to 100 K, and relaxed it. r²SCAN at 500 eV (PAW, Γ point, dipole correction) then relaxed it for up to 12 steps, towards 0.12 eV/Å. Atoms tagged 0 stayed where the potentials put them, and those tagged 2 moved as one body. The undoped stacks' and crystalline oxides' values were calculated beforehand in the DFT code, with the same PAW files. A threshold shift is the vacuum step of a blank, which is the same stack with a layer of HfO₂, less this stack's.", "check_against_measurements": "This method missed its check: for six elements, differences between mean shifts were 0.32 V off, where 0.25 was allowed and predicting no change gives 0.44. That supports a large change's direction, and not its size. The other quantities are unchecked. No measured shift was compared for Mo. Measured with Sr alone, in other stacks: the most negative of five caps of unknown dose (Kirsch et al., Applied Physics Letters, 2008), whose shifts were 0.25 to 0.6 V in size (Sivasubramani et al., VLSI Symposium 2007).", "limits": "There is no silicon channel, gate metal or fixed charge, and the layer was put at the interface by hand. The potentials have no explicit long-range electrostatics. PET-MAD's energies favour large dipoles more than r²SCAN's do, so it probably exaggerates differences between layers. The slab's free faces can set its gap. The melt's height is fixed by an assumed volume for each oxide, which the added thickness mostly repeats.", "note": "This is one small glass. Its step scatters from glass to glass by 0.6 to 1.2 V, depending on the layer, so only the mean of many is a prediction. A state's shares are as the DFT code divides it among the atoms, and another division would give other shares.", "zero_of_the_shifts": "The blank only adds HfO₂ to HfO₂, which should shift nothing, yet its vacuum step lies 0.26 ± 0.05 V from that of the stack with no layer, for an unknown cause. So the zero of these shifts is unsure by about that much, and those from the blank were mostly more negative than the measured ones.", "threshold_shift_of_all_cells_V": {"mean": -0.851, "standard_error": 0.081, "cells": 127, "mean_from_the_stack_with_no_layer": -0.588}, "r2SCAN": {"vacuum_step_hafnia_less_silica_eV": -0.002, "slab_gap_eV": 2.353, "highest_filled_state_shares": {"Si": 0.0, "O": 0.96, "Hf": 0.04, "Sr": 0.0, "Mo": 0.0}, "lowest_empty_state_shares": {"Si": 0.0, "O": 0.38, "Hf": 0.02, "Sr": 0.02, "Mo": 0.57}, "threshold_shift_V": -1.692, "largest_force_left_eV_per_angstrom": 0.081, "dopants": {"Mo": {"effective_coordination_number": 4.22, "oxygen_bond_angstrom": 1.814, "share_of_its_oxygens_on_Si": 0.1, "share_of_its_oxygens_on_Hf": 0.5}, "Sr": {"effective_coordination_number": 5.7, "oxygen_bond_angstrom": 2.564, "share_of_its_oxygens_on_Si": 0.39, "share_of_its_oxygens_on_Hf": 0.65}}, "Si_O_Si_bridges": 43, "oxygens_on_one_Si": 10, "O_O_bonds": 0}, "structure_from_the_learned_potentials": {"cell_angstrom": [10.5, 10.5, 30.0], "elements": "Si O O O O O Si O O O O O Si Si O Si O O O Si O O O Si O Si Si Si O O Si Si O Si Si Si O O O Si Si O Si O O Si O O O O O Si O Si O O O O Si O Si O Si O O O O O O O O O O O O O O O Hf Hf O O O O O Hf Hf Hf Hf O O O O O O O Hf O Hf Hf O Hf O Hf Hf O O O O O Hf O O O O O O Hf O O O Hf O O Hf Hf O Hf O O Hf O Hf Hf O Hf O O O O O O Hf Hf Sr O O O Mo Sr Mo Sr O O O O O O O Sr Sr O Sr O", "tags": "11011111001111111000010010000111011000100000100000101010101000101110011111122212122121211121221121222221222111211212211212111112221221221112221111111111111111111111", "positions_angstrom": [[0.429, 1.019, 11.572], [0.375, 3.029, 15.461], [5.498, 1.942, 7.985], [5.692, 7.882, 12.046], [10.194, 2.102, 12.611], [3.626, 7.711, 10.23], [2.482, 6.723, 9.623], [2.746, 2.075, 14.649], [8.62, 5.064, 6.885], [3.021, 6.167, 8.192], [2.031, 0.766, 11.811], [9.096, 4.362, 11.521], [4.865, 8.548, 10.787], [8.706, 2.871, 12.093], [1.637, 6.175, 13.251], [5.165, 5.121, 15.13], [6.742, 5.519, 11.542], [2.45, 4.68, 5.982], [6.457, 4.384, 8.214], [3.416, 8.642, 6.446], [3.221, 0.674, 7.625], [8.268, 5.889, 9.438], [1.993, 8.897, 7.242], [6.089, 3.212, 7.163], [0.672, 5.565, 16.484], [8.752, 9.887, 7.507], [2.376, 6.126, 6.677], [6.188, 8.374, 7.997], [5.011, 3.895, 6.159], [3.781, 1.685, 10.083], [2.605, 5.366, 12.266], [3.609, 0.908, 11.478], [9.232, 0.253, 6.208], [8.322, 5.767, 11.075], [1.391, 1.718, 15.454], [0.744, 7.982, 7.769], [3.233, 3.182, 7.978], [9.786, 8.64, 7.68], [1.118, 7.568, 9.31], [7.53, 5.58, 8.001], [8.826, 3.444, 6.787], [0.48, 1.343, 7.825], [0.002, 1.269, 6.266], [3.533, 9.895, 5.416], [2.174, 5.569, 10.7], [3.462, 3.5, 6.379], [7.404, 2.807, 6.315], [4.726, 8.61, 7.38], [8.807, 0.345, 8.827], [3.287, 2.171, 5.472], [4.182, 5.777, 12.305], [3.953, 1.818, 8.527], [10.183, 10.125, 11.609], [2.821, 0.724, 6.019], [2.618, 3.789, 12.673], [9.991, 2.781, 5.859], [4.33, 1.77, 12.633], [9.069, 2.975, 8.329], [5.689, 6.275, 12.471], [6.768, 6.92, 7.579], [9.789, 1.638, 8.886], [0.836, 6.633, 6.839], [3.618, 2.882, 13.59], [7.237, 9.408, 7.333], [4.452, 10.025, 11.277], [0.158, 1.848, 10.207], [1.876, 1.289, 16.918], [3.229, 7.18, 5.765], [1.272, 0.677, 5.505], [8.979, 6.953, 11.919], [4.766, 3.752, 14.34], [6.039, 8.673, 9.619], [8.921, 8.905, 20.767], [5.871, 9.439, 19.544], [3.312, 5.189, 20.867], [9.959, 5.355, 24.535], [1.902, 5.361, 24.574], [7.47, 3.613, 22.766], [4.441, 3.723, 20.337], [0.754, 0.106, 24.155], [6.039, 6.14, 14.081], [9.996, 3.605, 22.577], [1.903, 8.855, 24.574], [9.587, 7.383, 14.99], [4.703, 5.367, 24.516], [4.742, 0.3, 20.474], [3.334, 8.86, 23.04], [7.564, 8.898, 18.624], [9.796, 3.729, 17.212], [3.383, 9.191, 20.893], [4.705, 1.866, 24.518], [0.994, 0.276, 19.633], [9.996, 7.107, 22.578], [4.744, 7.112, 22.557], [8.702, 2.121, 16.404], [2.984, 7.929, 18.146], [8.587, 5.363, 23.062], [0.49, 0.56, 14.748], [8.586, 1.863, 23.062], [0.754, 7.108, 24.156], [7.472, 7.115, 22.766], [5.994, 0.115, 24.15], [4.703, 8.864, 24.514], [9.644, 0.252, 20.381], [0.755, 3.607, 24.157], [2.216, 0.107, 22.756], [4.743, 3.61, 22.561], [3.117, 8.373, 13.238], [3.495, 3.394, 18.607], [8.696, 5.15, 20.992], [5.996, 3.614, 24.149], [1.592, 8.076, 15.455], [5.748, 7.254, 17.819], [7.143, 5.365, 24.579], [9.858, 5.876, 18.581], [2.218, 3.61, 22.759], [9.959, 8.863, 24.534], [9.158, 1.455, 14.588], [0.966, 7.484, 20.165], [1.905, 1.856, 24.574], [5.998, 2.037, 20.166], [5.996, 7.115, 24.146], [8.656, 5.236, 16.404], [0.116, 8.285, 17.659], [4.705, 8.897, 17.73], [2.019, 8.958, 19.503], [8.714, 1.909, 20.939], [3.335, 1.86, 23.042], [7.146, 1.866, 24.584], [7.468, 0.116, 22.768], [7.158, 5.764, 17.92], [7.143, 8.866, 24.58], [3.334, 5.362, 23.042], [2.19, 1.88, 18.751], [2.215, 7.11, 22.755], [8.586, 8.866, 23.06], [7.711, 7.073, 19.504], [0.682, 3.19, 18.598], [3.68, 0.134, 18.676], [4.742, 0.113, 22.561], [9.963, 1.857, 24.53], [9.994, 0.103, 22.575], [9.537, 6.87, 20.352], [7.618, 3.551, 20.387], [2.041, 5.564, 18.748], [8.13, 7.558, 17.1], [7.909, 1.899, 11.159], [8.261, 3.088, 13.65], [9.998, 6.948, 16.719], [7.806, 10.09, 11.436], [3.126, 7.696, 14.821], [9.987, 5.06, 13.995], [6.094, 4.71, 19.646], [8.537, 0.142, 18.758], [8.135, 3.657, 18.495], [3.765, 5.981, 15.324], [3.361, 1.868, 20.8], [6.472, 9.809, 17.046], [8.13, 10.416, 13.985], [0.34, 8.412, 13.111], [7.132, 8.493, 15.069], [5.935, 4.839, 16.487], [6.74, 1.696, 17.599], [4.371, 8.718, 15.664]]}, "structure_after_r2SCAN": {"cell_angstrom": [10.5, 10.5, 30.0], "elements": "Si O O O O O Si O O O O O Si Si O Si O O O Si O O O Si O Si Si Si O O Si Si O Si Si Si O O O Si Si O Si O O Si O O O O O Si O Si O O O O Si O Si O Si O O O O O O O O O O O O O O O Hf Hf O O O O O Hf Hf Hf Hf O O O O O O O Hf O Hf Hf O Hf O Hf Hf O O O O O Hf O O O O O O Hf O O O Hf O O Hf Hf O Hf O O Hf O Hf Hf O Hf O O O O O O Hf Hf Sr O O O Mo Sr Mo Sr O O O O O O O Sr Sr O Sr O", "tags": "11011111001111111000010010000111011000100000100000101010101000101110011111122212122121211121221121222221222111211212211212111112221221221112221111111111111111111111", "positions_angstrom": [[0.406, 0.972, 11.542], [0.142, 2.75, 15.438], [5.498, 1.942, 7.985], [5.644, 7.774, 12.052], [10.19, 2.065, 12.581], [3.612, 7.66, 10.219], [2.453, 6.697, 9.619], [2.564, 2.004, 14.597], [8.62, 5.064, 6.885], [3.021, 6.167, 8.192], [2.003, 0.67, 11.74], [9.096, 4.345, 11.549], [4.852, 8.469, 10.791], [8.708, 2.821, 12.048], [1.641, 6.079, 13.234], [4.986, 4.978, 15.07], [6.732, 5.436, 11.535], [2.45, 4.68, 5.982], [6.457, 4.384, 8.214], [3.416, 8.642, 6.446], [3.221, 0.674, 7.625], [8.263, 5.86, 9.439], [1.993, 8.897, 7.242], [6.089, 3.212, 7.163], [0.385, 5.245, 16.474], [8.752, 9.887, 7.507], [2.376, 6.126, 6.677], [6.188, 8.374, 7.997], [5.011, 3.895, 6.159], [3.804, 1.637, 10.08], [2.574, 5.266, 12.207], [3.58, 0.811, 11.444], [9.232, 0.253, 6.208], [8.305, 5.736, 11.078], [1.235, 1.503, 15.38], [0.744, 7.982, 7.769], [3.233, 3.182, 7.978], [9.786, 8.64, 7.68], [1.106, 7.563, 9.305], [7.53, 5.58, 8.001], [8.826, 3.444, 6.787], [0.48, 1.343, 7.825], [0.002, 1.269, 6.266], [3.533, 9.895, 5.416], [2.115, 5.521, 10.66], [3.462, 3.5, 6.379], [7.404, 2.807, 6.315], [4.726, 8.61, 7.38], [8.807, 0.345, 8.827], [3.287, 2.171, 5.472], [4.155, 5.654, 12.213], [3.953, 1.818, 8.527], [10.127, 10.096, 11.556], [2.821, 0.724, 6.019], [2.539, 3.681, 12.582], [9.991, 2.781, 5.859], [4.249, 1.636, 12.649], [9.069, 2.975, 8.329], [5.65, 6.159, 12.456], [6.768, 6.92, 7.579], [9.789, 1.638, 8.886], [0.836, 6.633, 6.839], [3.493, 2.762, 13.546], [7.237, 9.408, 7.333], [4.47, 9.959, 11.254], [0.186, 1.834, 10.188], [1.706, 1.01, 16.819], [3.229, 7.18, 5.765], [1.272, 0.677, 5.505], [8.907, 6.974, 11.872], [4.666, 3.612, 14.247], [6.039, 8.61, 9.626], [8.492, 8.543, 20.718], [5.466, 9.096, 19.528], [2.904, 4.787, 20.84], [9.491, 4.966, 24.504], [1.434, 4.972, 24.544], [7.002, 3.224, 22.736], [4.073, 3.346, 20.316], [0.286, -0.283, 24.124], [5.933, 5.994, 14.071], [9.529, 3.216, 22.547], [1.435, 8.466, 24.544], [9.396, 7.093, 15.01], [4.236, 4.978, 24.485], [4.306, -0.075, 20.458], [2.867, 8.471, 23.009], [7.179, 8.535, 18.691], [9.477, 3.42, 17.193], [2.939, 8.838, 20.854], [4.237, 1.477, 24.487], [0.612, -0.064, 19.565], [9.528, 6.718, 22.548], [4.277, 6.723, 22.527], [8.442, 1.806, 16.335], [2.724, 7.53, 18.136], [8.119, 4.974, 23.032], [0.369, 0.361, 14.603], [8.119, 1.474, 23.031], [0.287, 6.719, 24.126], [7.004, 6.726, 22.736], [5.527, -0.274, 24.119], [4.236, 8.475, 24.483], [9.286, -0.118, 20.368], [0.288, 3.218, 24.126], [1.748, -0.282, 22.726], [4.276, 3.221, 22.531], [2.933, 8.336, 13.104], [3.149, 3.037, 18.579], [8.295, 4.782, 20.959], [5.529, 3.225, 24.118], [1.417, 7.924, 15.319], [5.516, 6.982, 17.779], [6.676, 4.976, 24.548], [9.548, 5.573, 18.58], [1.751, 3.221, 22.729], [9.492, 8.474, 24.503], [9.016, 1.288, 14.522], [0.57, 7.198, 20.14], [1.438, 1.467, 24.543], [5.594, 1.667, 20.158], [5.529, 6.726, 24.116], [8.365, 4.94, 16.407], [0.019, 7.946, 17.608], [4.378, 8.56, 17.661], [1.648, 8.611, 19.387], [8.3, 1.509, 20.897], [2.868, 1.47, 23.012], [6.679, 1.477, 24.554], [7.0, -0.273, 22.737], [6.868, 5.423, 17.923], [6.676, 8.477, 24.549], [2.867, 4.973, 23.011], [1.851, 1.522, 18.713], [1.748, 6.721, 22.724], [8.118, 8.476, 23.03], [7.352, 6.688, 19.511], [0.356, 2.838, 18.537], [3.281, -0.253, 18.63], [4.275, -0.276, 22.53], [9.496, 1.468, 24.5], [9.527, -0.286, 22.544], [9.168, 6.518, 20.384], [7.248, 3.177, 20.366], [1.718, 5.221, 18.748], [7.925, 7.293, 17.148], [7.964, 1.866, 11.055], [8.183, 2.94, 13.586], [9.72, 6.643, 16.759], [7.761, 10.041, 11.37], [2.915, 7.518, 14.625], [10.055, 4.847, 14.044], [5.738, 4.325, 19.593], [8.206, -0.234, 18.732], [7.841, 3.318, 18.482], [3.583, 5.804, 15.171], [2.936, 1.498, 20.745], [6.176, 9.495, 17.044], [8.077, 10.188, 13.881], [0.076, 8.423, 13.198], [6.986, 8.305, 15.092], [5.664, 4.624, 16.452], [6.487, 1.309, 17.608], [4.152, 8.457, 15.578]]}, "run_times": ["melt and quench of 2 cells with the learned potential PET-MAD, 64 runs (164 atoms): 2,013 to 4,847 s each on 4 vCPUs (AMD EPYC, Intel Xeon).", "r²SCAN relaxation, 128 runs (164 atoms): 104 to 1,006 s each on 16 vCPUs (AMD EPYC, Intel Xeon).", "HSE06 single point, 4 runs (164 atoms): 482 to 941 s each on 16 vCPUs (AMD EPYC, Intel Xeon)."]}